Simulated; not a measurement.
{"formula": "C12H14N4", "space_group": "P-1", "property": "large polarons", "method": {"name": "r²SCAN+rVV10, by Fröhlich's model and Feynman's solution of it, from the band masses, the Born charges and the vibrations at Γ, with the response to a field in r²SCAN", "program": "dft", "known_error": "In our tests on six simple semiconductors and halides, the electrons' coupling lay within 20% of the value that follows from measurements in five (listed by Devreese, arXiv:cond-mat/0004497) and was half of it in CuCl (whose measured phonon we took from memory), and holes, edges of d or f bands and compounds of Pb, Bi or Po weren't tested."}, "notes": ["Masses are in electron masses, at the polar phonons' energy from each band edge, and α is the Fröhlich coupling. The model leaves out short-range forces, which can trap a carrier whatever its α.", "Here k is in the reciprocal vectors of the cell that is given.", "The remaining notes are on the crystal's structure and ground state.", "In a crystal of molecules, the gap in r²SCAN+rVV10 was typically 35 to 45% narrower than by G₀W₀ in our tests."], "values": {"electron_frohlich_coupling": 0.937, "electron_polaron_binding_meV": 63, "electron_polaron_mass_m_e": 2.2, "hole_frohlich_coupling": 1.28, "hole_polaron_binding_meV": 87, "hole_polaron_mass_m_e": 4.4, "mean_longitudinal_polar_phonon_meV": 67}, "structure": {"cell": {"a": 4.797, "b": 5.087, "c": 10.033, "alpha": 105.15, "beta": 93.02, "gamma": 93.26}, "sites": [["C", "2i", 0.0292, 0.3601, 0.1009], ["C", "2i", 0.1778, 0.7276, 0.0054], ["C", "2i", 0.2093, 0.5899, 0.108], ["C", "2i", 0.2409, 0.0542, 0.6313], ["C", "2i", 0.259, 0.34, 0.6035], ["C", "2i", 0.4281, 0.6873, 0.2211], ["H", "2i", 0.0485, 0.249, 0.1791], ["H", "2i", 0.0314, -0.0034, 0.6575], ["H", "2i", 0.0696, 0.4466, 0.6299], ["H", "2i", 0.2908, 0.8945, 0.5407], ["H", "2i", 0.2947, 0.3329, 0.496], ["H", "2i", 0.3172, 0.9041, 0.0089], ["H", "2i", 0.4929, 0.3144, 0.2647], ["N", "2i", 0.4457, 0.07, 0.748], ["N", "2i", 0.5003, 0.5228, 0.3036]], "relaxed_in": "r²SCAN+rVV10", "starting_structure": "a measured one from the Crystallography Open Database"}, "ground_state": {"method": "r²SCAN+rVV10", "program": "dft", "energy_above_hull_meV_per_atom": 167, "magnetic_order": "none"}, "notes_on_the_results": {"notes": ["ε∞ is 3.23 and ε₀ is 3.70, and 1/ε∞ − 1/ε₀, as a mean over directions, is 0.0407. The longitudinal polar modes that screen most lie between 19 and 194 meV. One mean stands for them only roughly.", "Electrons, at the zone-boundary point k = (0, 0.5, −0.5): the conductivity mass is 1.9, and α uses ⟨√m⟩² = 1.9. Summed over the polar modes, α is 0.94, and with a mean phonon of 66 meV the length √(ħ/2mω) is 5.5 Å. That is only a few atomic spacings, so the model's values are rough. The polaron is bound by 62.8 meV, and its mass is 2.2. By direction and band, the masses run from about 0.79 to 4.3 or more, so one mass stands for them only roughly. Another valley at the zone-boundary point k = (0.5, −0.5, 0.5), 0.13 eV further from the gap, is left out.", "Holes, at the zone-boundary point k = (0.5, −0.5, 0.5): the conductivity mass is 3.3, and α uses ⟨√m⟩² = 3.5. Summed over the polar modes, α is 1.28, and with a mean phonon of 67 meV the length √(ħ/2mω) is 4.0 Å. The polaron is bound by 87.0 meV, and its mass is 4.4. With the band's anisotropy, the coupling adds to the polaron's mass, to first order, as α = 1.59 would in a round band. By direction and band, the masses run from about 1.5 to 21 or more, so one mass stands for them only roughly. So heavy a carrier, with so short a length, may really be a small polaron, which this model doesn't describe. Many carriers would lie further from the edge than the band was followed, so the conductivity mass and the polaron's mass are rough.", "Each band within 0.12 eV of an edge is calculated out to 0.4 Å⁻¹ from it, and interpolated smoothly between the calculated directions. The conductivity mass is from the carriers' mean squared speed in those bands, by Boltzmann's weights. Their kT is set to two fifths of the phonons' energy, so that a parabolic band's current would be carried at that energy.", "For the coupling and the range of masses, a band is taken as a parabola in each direction, which understates α and the polaron's mass where it flattens further out. Where it doesn't reach the phonons' energy, the parabola is fitted where it comes nearest to that, and is rough. In the coupling, a split-off band counts by its Boltzmann factor at 300 K, or is left out if it's over 0.04 eV away and flat in some direction. A polaron's mass is the conductivity mass times the factor that Feynman's whole solution gives for the ellipsoid that best fits its band."]}, "run_times": {"this_property": ["r²SCAN+rVV10 finite-difference Γ-point phonons with their ground state (30 atoms, 72 k-points): 8.0 min on 16 vCPUs (Intel Xeon).", "r²SCAN DFPT permittivity and Born charges with their ground state (30 atoms, 72 k-points, further k-points of its own for the field's response): 18 s on 16 vCPUs (Intel Xeon).", "r²SCAN+rVV10 single point with band energies, 5 runs (30 atoms, 50 k-points): from 4 s (bands at 7 k-points) to 12 s (bands at 189 k-points) on 16 vCPUs, summing to 39 s.", "Together these used 2.4 vCPU-hours."]}}